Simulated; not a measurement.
{"formula": "SrB12H12", "space_group": "P31c", "property": "surface energy and band edges", "of": {"face": "(1 1 -2 0)", "terminations": ["H (out of BH2), with H (out of BH) at 0.78 Å, H at 1.04 Å, B (out of BH) at 1.13 Å, BH at 1.58 Å, B at 1.75 Å, BH (out of BH2) at 2.01 Å and BH at 2.27 Å beneath it as cut", "H (out of BH2), with H (out of BH) at 0.77 Å, H at 1.05 Å, B (out of BH) at 1.13 Å, H at 1.50 Å, B at 1.58 Å, B at 1.74 Å, BH (out of BH2) at 1.99 Å and BH at 2.27 Å beneath it as cut"]}, "method": {"name": "r²SCAN on a slab, with HSE06 for the band edges that are marked so", "program": "dft", "known_error": "In our tests on ten faces, ionisation energies were on average 0.4 eV off in HSE06 and 0.8 in r²SCAN, and up to 1.1 and 1.7 too low (MgO), and seven faces' affinities 0.3 and 0.4 eV off on average, and up to 0.9 and 1.2; the surface energy is untested."}, "notes": ["The band edges are the crystal's own, and leave out the face's states in the gap, which either side may hold.", "The cut isn't flat, but goes round some atoms.", "The slab's two sides differ, so its energy and stress are their means, and any pair of numbers is in the order of the terminations.", "The slab is bare and stoichiometric. A learned potential (PET-OMat) chose its cut and starting positions, from which r²SCAN relaxed it, with its middle held. A reconstruction may have been missed.", "The remaining notes are on the crystal's structure and ground state.", "The gap in r²SCAN is typically 20 to 30% too narrow, by our tests."], "caution": "Some of these results are doubtful; see the notes after them.", "structure": {"cell": {"a": 7.039, "c": 11.436}, "sites": [["Sr", "2b", "1/3", "2/3", -0.0002], ["B", "6c", 0.0724, 0.4723, 0.3441], ["B", "6c", 0.137, 0.7327, 0.4003], ["B", "6c", 0.1721, 0.5451, 0.4888], ["B", "6c", 0.2128, 0.7084, 0.2552], ["H", "6c", 0.0005, 0.7801, 0.9217], ["H", "6c", 0.0614, 0.4585, 0.573], ["H", "6c", 0.1119, 0.4466, 0.8207], ["H", "6c", 0.1266, 0.7392, 0.1727]], "relaxed_in": "r²SCAN", "starting_structure": "a calculated one from the Materials Project", "slab": {"atoms": 250, "thickness_A": 17.6, "surface_cell": {"a": 11.44, "b": 12.19, "gamma": 90.0}}}, "values": {"mean_surface_energy_J_per_m2": 0.16, "ionisation_energy_eV": [8.09, 8.08], "electron_affinity_eV": [1.71, 1.69], "ionisation_energy_hse06_eV": [8.58, 8.57], "electron_affinity_hse06_eV": [1.47, 1.45], "filled_surface_states_above_valence_top_eV": 0.28, "empty_surface_states_below_conduction_bottom_eV": 0.37, "mean_tensile_surface_stress_averaged_over_directions_N_per_m": 0.0, "outer_atoms_move_out_from_slab_middle_A": [{"H": 0.05}, {"H": -0.01}]}, "ground_state": {"method": "r²SCAN", "program": "dft", "energy_above_hull_meV_per_atom": 0, "magnetic_order": "none"}, "notes_on_the_results": {"notes": ["The gap is wider than any in our tests, so the band edges may be off by more than in those.", "The cut breaks 5.7 Sr–H (2.57 to 2.60 Å) bonds per nm², besides 2.9 Sr–H (2.97 Å) contacts, for the two new faces together."]}, "run_times": {"this_property": ["The learned potential PET-OMat, first guess at the structure, which DFT may not use (50 atoms): 12 s on 4 vCPUs (AMD EPYC).", "The learned potential PET-OMat, screening and relaxations of candidate slabs, 7 runs: from 10 s (at most 128 atoms) to 10 min (at most 200 atoms, 9 faces) on 16 vCPUs, summing to 30 min.", "r²SCAN relaxation in a fixed cell, 4 runs (cell with vacuum): from 27 s (100 atoms, 6 k-points, 4 steps) to 81 s (250 atoms, 4 k-points, 5 steps) on 16 vCPUs (AMD EPYC), summing to 3.5 min.", "r²SCAN single point, 13 runs: from 17 s (100 atoms, 6 k-points, cell with vacuum) to 9.0 min (250 atoms, 32 k-points, cell with vacuum) on 16 vCPUs, summing to 21 min.", "r²SCAN single point, 4 runs (50 atoms): from 16 s (3×3×3 k-mesh) to 38 s (36 k-points) on 4 vCPUs (AMD EPYC), summing to 1.9 min.", "r²SCAN single point with band energies, 2 runs (cell with vacuum): 81 s (150 atoms, 6 k-points, bands at 17 k-points) and 2.9 min (250 atoms, 4 k-points, bands at 12 k-points) on 16 vCPUs (AMD EPYC).", "r²SCAN single point with band energies, 2 runs (50 atoms, bands at 1 k-point): 11 s (12 k-points) and 15 s (18 k-points) on 4 vCPUs (AMD EPYC).", "HSE06 single point with band energies (50 atoms, 12 k-points, bands at 2 k-points): 43 s on 16 vCPUs (AMD EPYC).", "HSE06 single point, 2 runs (cell with vacuum): 66 s (100 atoms, 4 k-points) and 3.2 min (150 atoms, 2 k-points) on 16 vCPUs.", "Together these used 17 vCPU-hours.", "These runs were for 4 cuts of its faces together."]}}